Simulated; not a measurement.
{"formula": "CsLiTiSe3", "space_group": "Cmcm", "property": "relaxed structure and formation energy", "method": {"name": "r²SCAN+rVV10", "program": "dft"}, "notes": ["A learned potential took the relaxation's first steps, and DFT finished it. No distortion of lower symmetry was looked for, except any that an order of spins or orbitals brings, so the crystal may be unstable against one.", "The hull is built from a list of measured and predicted phases of these elements, in the same method. Most of those were relaxed by a learned potential and then loosely by DFT, which in a few left the potential's cell as it was.", "In our tests the cohesive energies of 22 transition metals missed by 0.4 eV per atom on average, and a compound carries its elements' errors in proportion.", "A label such as Se1 counts that element's sites, in the structure's order.", "The formation energy is relative to bcc Cs, bcc Li, ω-Ti (lower in r²SCAN+rVV10 than its usual form) and trigonal Se.", "Our list of phases has no other structure of this formula, so none was compared."], "caution": "Some of these results are doubtful; see the notes after them.", "values": {"formation_energy_eV_per_atom": -1.434, "energy_above_hull_meV_per_atom": 26, "cohesive_energy_eV_per_atom": 4.0, "band_gap_eV": 1.04, "gap_is_direct": false, "least_direct_gap_eV": 1.1, "density_g_per_cm3": 4.37, "volume_Å3_per_atom": 26.9, "magnetic_order": "none", "dimensions_of_bonding": 3, "is_polar": false, "nearest_neighbours_Å": {"Ti–Se": 2.3, "Li–Se": 2.54, "Cs–Se": 3.52}, "neighbours": {"Cs": "12 Se at 3.52 to 4.12 Å, 1 Li at 3.93 Å and 1 Ti at 4.02 Å [distorted CsSe₁₂ cuboctahedron]", "Li": "5 Se (1 at 2.54 and 4 at 2.72 Å) [LiSe₅ square pyramid]", "Ti": "5 Se (1 at 2.30 and 4 at 2.55 Å) [TiSe₅ square pyramid]", "Se1": "1 Ti at 2.30 Å, 1 Li at 2.54 Å and 4 Cs (2 at 3.52 and 2 at 3.60 Å)", "Se2": "2 Ti at 2.55 Å, 2 Li at 2.72 Å and 4 Cs (2 at 4.01 and 2 at 4.12 Å)"}, "shortest_distances_of_other_pairs_Å": {"Ti–Ti": 3.77, "Li–Li": 3.9, "Li–Ti": 3.92}, "lowest_mixture_of_other_formulas": [{"formula": "Cs2Li2TiSe4", "space_group": "P4_2/mcm", "share_of_atoms": 0.75, "formation_energy_eV_per_atom": -1.512, "structure_is_by_analogy": true}, {"formula": "TiSe2", "space_group": "P-3m1", "share_of_atoms": 0.25, "formation_energy_eV_per_atom": -1.304, "structure_is_from": "the Materials Project"}], "energy_above_that_mixture_meV_per_atom": 26}, "structure": {"cell": {"a": 7.202, "b": 12.791, "c": 7.008}, "sites": [["Cs", "4c", 0, 0.2405, 0.25], ["Li", "4c", 0, 0.9331, 0.25], ["Ti", "4c", 0, 0.5547, 0.25], ["Se", "4c", 0, 0.7348, 0.25], ["Se", "8e", 0.2628, 0, 0]], "relaxed_in": "r²SCAN+rVV10", "before_relaxation": {"source": "a calculated one, made by putting other elements into a structure from the Materials Project or the Crystallography Open Database and relaxing it with the learned potential PET-OMat", "space_group": "Cmcm", "cell": {"a": 7.267, "b": 13.141, "c": 7.073}, "sites": [["Cs", "4c", 0, 0.2405, 0.25], ["Li", "4c", 0, 0.9307, 0.25], ["Ti", "4c", 0, 0.555, 0.25], ["Se", "4c", 0, 0.7323, 0.25], ["Se", "8e", 0.264, 0, 0]]}}, "notes_on_the_results": {"notes": ["Through its 5 Se, Li shares edges with 2 Li and 2 Ti, and corners with 5 Ti. Through its 5 Se, Ti shares edges with 2 Li and 2 Ti, and corners with 5 Li. That count leaves out Cs.", "No moments survive from a start with parallel spins.", "The band gap is indirect, from the zone-boundary point k = (0, 1, 0) to Γ. The least direct gap lies at the zone-boundary point k = (0, 1, 0). Here k is in the reciprocal axes of the conventional cell.", "At its size, the gap in r²SCAN+rVV10 is typically 20 to 40% too narrow, by our tests, and can be under half the real one."], "on_the_method": {"known_error": "On compounds with a large volume per atom in our tests, it missed measured formation enthalpies by 0.06 eV per atom and volumes by 1.7% on average. Its competing phases and elements may have used any of our builds. Put on one zero, their energies agreed within 0.13 meV per atom in nine of ten, but about one magnetic run in fifty ended in another state."}}, "run_times": {"relaxation_and_ground_state": ["The learned potential PET-MAD, first guess at the structure, which DFT may not use (12 atoms): 11 s on 4 vCPUs (AMD EPYC).", "r²SCAN+rVV10 single point, 2 runs (12 atoms): 17 s (36 k-points, spin-polarised) and 34 s (120 k-points) on 4 vCPUs (Intel Xeon).", "r²SCAN+rVV10 relaxation (12 atoms, 36 k-points, 7 steps): 6 s on 16 vCPUs (AMD EPYC).", "r²SCAN+rVV10 single point with band energies (12 atoms, 36 k-points, bands at 56 k-points): 4 s on 16 vCPUs (AMD EPYC).", "r²SCAN+rVV10 single point with band energies (12 atoms, 36 k-points, bands at 21 k-points): 24 s on 4 vCPUs (Intel Xeon).", "Together these used 8.4 vCPU-minutes."]}}